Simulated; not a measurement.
{"formula": "CaCeInCl6", "space_group": "P-31c", "property": "magnetic ground state among collinear orders", "method": {"name": "r²SCAN+U (U = 1 eV on Ce)", "program": "dft", "known_error": "On oxides and halides of Ce and uranium we have tested it on only two measured magnets, which are too few to give its error."}, "notes": ["The moments are spins alone, and a site's is that within a sphere whose radius is about 0.4 of its atom's shortest bond.", "This is the lowest state found from seven collinear starts.", "The electrons with a U may settle in several states, and this is the lowest that a search found in this cell. The moment on Ce is the spin alone, without the orbital moment, which opposes the spin and is usually larger.", "In our tests on UO₂, CeO₂ and CeF₃, the gap in r²SCAN+U was about 1 to 3 eV too narrow (against the measured gaps in Chen and Kaltsoyannis, J. Phys. Chem. C 126, 11426, 2022; Lukens et al., Chemical Science, 2023; and Itoh et al., Journal of Luminescence, 2009)."], "caution": "Some of these results are doubtful; see the notes after them.", "structure": {"cell": {"a": 7.247, "c": 13.214}, "sites": [["Ca", "2c", "1/3", "2/3", 0.25], ["Ce", "2d", "2/3", "1/3", 0.25], ["In", "2b", 0, 0, 0], ["Cl", "12i", 0.0034, 0.3701, 0.1346]], "relaxed_in": "r²SCAN+U (U = 1 eV on Ce)", "starting_structure": "a calculated one from the Alexandria database"}, "values": {"magnetic_order": "ferromagnetic", "kind_of_order_is_decided_in_this_method": false, "net_moment_μB_per_formula_unit": 1.0, "magnetisation_T": 0.039, "site_moments_μB": {"Ce": 0.99}}, "ground_state": {"method": "r²SCAN+U", "program": "dft", "energy_above_hull_meV_per_atom": 40}, "notes_on_the_results": {"notes": ["The magnetic order is undecided, since the lowest states are too close to rank with confidence. One of them has opposed spins and no net moment, and the values are for another. The spins lie 7.2 Å or more apart and hardly couple, so they would be paramagnetic at all but the lowest temperatures."]}}